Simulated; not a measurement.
{"material": "Na₀.₅Ag₀.₅TaO₃/K₀.₅Ag₀.₅Ta₀.₂₅Nb₀.₇₅O₃ on SrTiO₃(001)", "family": "junctions of perovskite oxides", "design": {"substrate": "SrTiO3", "face": "001", "first": "Na0.5Ag0.5TaO3", "second": "K0.5Ag0.5Ta0.25Nb0.75O3"}, "junction": "Na₀.₅Ag₀.₅TaO₃/K₀.₅Ag₀.₅Ta₀.₂₅Nb₀.₇₅O₃ on SrTiO₃(001)", "structure": "perovskite", "substrate": "SrTiO₃", "face": "(001)", "method": {"program": "dft", "version": "0.2.0 for most permittivities and relaxations of superlattices", "settings": "PAW at 520 eV. Each layer is relaxed in r²SCAN as a strained bulk crystal. Its band edges are those of a dielectric-dependent hybrid, which is PBE0 with its share of exact exchange set once to the inverse of the layer's electronic permittivity in r²SCAN. r²SCAN adds the shifts from a finer k-mesh and from spin–orbit coupling. The potentials at the atoms of an r²SCAN superlattice line up the two layers, whose middles are held while the interfaces relax, and the barriers are the mean of its two interfaces'."}, "check_against_measurements": {"summary": "The barrier for holes was compared with five measured junctions (Schafranek et al., 2011; Treske et al., 2015; Baniecki et al., 2017; Kim et al., 2019; Hoffmann et al., 2026), which are too few for a verdict. Two of the five are photoemission values that their authors think 0.3 and 0.4 eV too small, and two more junctions were left out since laboratories disagree. Its mean error was 0.58 eV in a value, more than the measured values' mean size of 0.34 eV, and 0.43 eV in a change between two junctions, which beats predicting no change (0.73 eV) only through one of the five. Two barriers calculated as 1.1 eV were measured as 0.16 and 0.30 eV, and one calculated as −0.54 eV as 0.15 eV. HSE06, which hadn't been chosen beforehand, did better on the same five, with 0.37 eV in a value and 0.16 eV in a change. The barrier for electrons did worse than predicting no change, with a mean error of 1.2 eV on six junctions, whose values were derived from valence offsets and gaps, or from tunnelling fits that their authors call underestimates (Kim et al., 2017 and 2019; Cho et al., 2021). Alloys and the gaps are unchecked.", "properties": {"barrier for holes": {"bar": "missed, with too few cases, an error in a change of 0.43 eV, against a bar of 0.35 and 0.73 for predicting no change, and an error in a value of 0.58 eV, against a bar of 0.17", "least_change_taken_as_resolved": "0.75 eV"}}, "failed": {"barrier for electrons": "an error in a change of 0.83 eV, against a bar of 0.13 and 0.27 for predicting no change"}}, "warnings": "An alloy is one small ordered cell, the interfaces are undoped, and the atoms don't vibrate. Whether a layer could be grown, or would relax its strain, separate or take another structure, is untested. Each bulk layer keeps a centre of inversion, so a ferroelectric is calculated unpolarised. The superlattice's free planes can polarise. In five junctions with a titanate, barring their moves in the plane changed the r²SCAN line-up by up to 0.05 eV. Relaxed in the DFT code's r²SCAN, eleven alloys' lattice constants lay from 0.1% below to 0.8% above the interpolated ones, so an alloy's strains can be out by that much. Two B cations in equal amounts are in rock-salt order, whose gap may be far from a random alloy's. The layers share an AO plane at one interface and a BO₂ plane at the other, and the barriers are the mean of the two. Those planes leave no charge even where the cations' valences differ, so any electron gas is left out.", "definitions": "The barrier for electrons is the second layer's conduction edge less the first's, and that for holes is the first's valence edge less the second's. Of the four methods, the last is the result, and the only one that the check against measurements speaks of. The substrate only sets the lattice in the plane. Strain is positive under tension, against a lattice that in an alloy is interpolated linearly between calculated ones.", "barriers_from_the_first_layer_into_the_second_eV": {"r²SCAN": {"electrons": -0.742, "holes": 0.138}, "HSE06": {"electrons": -0.834, "holes": 0.131}, "dielectric-dependent hybrid": {"electrons": -0.871, "holes": -0.001}, "that hybrid with spin–orbit coupling": {"electrons": -0.811, "holes": 0.039}}, "calculated_alignment": "between straddling and staggered, as one barrier is under 0.1 eV", "layers": [{"material": "Na₀.₅Ag₀.₅TaO₃", "is_an_ordered_model_of_an_alloy": true, "strains_along_the_cell_vectors_in_the_plane_percent": [0.04, 0.04], "principal_strains_in_the_plane_percent": [0.04, 0.04], "strain_along_the_growth_percent": 0.35, "mean_bonds_A": {"Ta–O": 1.986}, "mean_B_O_B_angles_degrees": {"in the plane": 159.3, "across the plane": 161.4}, "electronic_permittivity_r2scan": 5.35, "share_of_exact_exchange": 0.187, "orbitals_of_the_edges_r2scan": {"valence": {"O 2p": 0.423, "Ag 4d": 0.575}, "conduction": {"Ta 5d": 1.0}}, "gap_eV": {"r²SCAN": 2.359, "HSE06": 3.459, "dielectric-dependent hybrid": 3.628, "that hybrid with spin–orbit coupling": 3.477}, "structure_before_relaxing_A": {"symbols": ["O", "O", "O", "O", "O", "O", "O", "O", "O", "O", "O", "O", "Ta", "Ta", "Ta", "Ta", "Na", "Ag", "Na", "Ag"], "cell": [[5.524, 0.0, 0.0], [0.0, 5.524, 0.0], [0.0, 0.0, 7.808303]], "positions": [[1.2429, 1.5191, -0.19519], [4.0049, 1.2429, 0.19519], [1.5191, 4.2811, -0.19519], [4.2811, 4.0049, 0.19519], [0.276225, 0.0, 1.952076], [2.485775, 2.762, 1.952076], [1.2429, 1.5191, 4.099341], [4.0049, 1.2429, 3.708962], [1.5191, 4.2811, 4.099341], [4.2811, 4.0049, 3.708962], [-0.276225, 0.0, 5.856227], [3.038225, 2.762, 5.856227], [0.0, 0.0, 0.0], [2.762, 2.762, 0.0], [0.0, 0.0, 3.904152], [2.762, 2.762, 3.904152], [2.762, 0.0, 1.952076], [0.0, 2.762, 1.952076], [2.762, 0.0, 5.856227], [0.0, 2.762, 5.856227]]}, "structure_after_relaxing_A": {"symbols": ["O", "O", "O", "O", "O", "O", "O", "O", "O", "O", "O", "O", "Ta", "Ta", "Ta", "Ta", "Na", "Ag", "Na", "Ag"], "cell": [[5.524, 0.0, 0.0], [0.0, 5.524, 0.0], [0.0, 0.0, 7.837487]], "positions": [[1.211786, 1.550191, 7.515585], [3.923108, 1.16115, 0.003491], [1.600892, 4.36285, 7.833996], [4.312214, 3.973809, 0.321902], [0.201642, 0.250763, 1.959372], [2.507447, 2.566287, 1.959372], [1.211786, 1.550191, 4.240646], [3.923108, 1.16115, 3.915252], [1.600892, 4.36285, 3.922235], [4.312214, 3.973809, 3.596841], [5.322358, -0.250763, 5.878115], [3.016553, 2.957713, 5.878115], [0.0, 0.0, -0.0], [2.762, 2.762, -0.0], [0.0, 0.0, 3.918744], [2.762, 2.762, 3.918744], [2.782066, -0.020359, 1.959372], [0.03468, 2.725692, 1.959372], [2.741934, 0.020359, 5.878115], [-0.03468, 2.798308, 5.878115]]}}, {"material": "K₀.₅Ag₀.₅Ta₀.₂₅Nb₀.₇₅O₃", "is_an_ordered_model_of_an_alloy": true, "strains_along_the_cell_vectors_in_the_plane_percent": [-1.39, -1.39], "principal_strains_in_the_plane_percent": [-1.39, -1.39], "strain_along_the_growth_percent": 0.93, "mean_bonds_A": {"Ta–O": 1.98, "Nb–O": 1.982}, "mean_B_O_B_angles_degrees": {"in the plane": 166.2, "across the plane": 169.0}, "electronic_permittivity_r2scan": 6.05, "share_of_exact_exchange": 0.165, "orbitals_of_the_edges_r2scan": {"valence": {"O 2p": 0.472, "Ag 4d": 0.527}, "conduction": {"Nb 4d": 0.984, "Ag 4d": 0.01}}, "gap_eV": {"r²SCAN": 1.755, "HSE06": 2.756, "dielectric-dependent hybrid": 2.757, "that hybrid with spin–orbit coupling": 2.705}, "structure_before_relaxing_A": {"symbols": ["O", "O", "O", "O", "O", "O", "O", "O", "O", "O", "O", "O", "Ta", "Nb", "Nb", "Nb", "K", "Ag", "K", "Ag"], "cell": [[5.524, 0.0, 0.0], [0.0, 5.524, 0.0], [0.0, 0.0, 7.988928]], "positions": [[1.2429, 1.5191, -0.199734], [4.0049, 1.2429, 0.199734], [1.5191, 4.2811, -0.199734], [4.2811, 4.0049, 0.199734], [0.276185, 0.0, 1.997232], [2.485815, 2.762, 1.997232], [1.2429, 1.5191, 4.194198], [4.0049, 1.2429, 3.79473], [1.5191, 4.2811, 4.194198], [4.2811, 4.0049, 3.79473], [-0.276185, 0.0, 5.991696], [3.038185, 2.762, 5.991696], [0.0, 0.0, 0.0], [2.762, 2.762, 0.0], [0.0, 0.0, 3.994464], [2.762, 2.762, 3.994464], [2.762, 0.0, 1.997232], [0.0, 2.762, 1.997232], [2.762, 0.0, 5.991696], [0.0, 2.762, 5.991696]]}, "structure_after_relaxing_A": {"symbols": ["O", "O", "O", "O", "O", "O", "O", "O", "O", "O", "O", "O", "Ta", "Nb", "Nb", "Nb", "K", "Ag", "K", "Ag"], "cell": [[5.524, 0.0, 0.0], [0.0, 5.524, 0.0], [0.000445, -0.001152, 7.995678]], "positions": [[1.247559, 1.512742, 7.794295], [4.006907, 1.245778, 0.000351], [1.517538, 4.277069, 7.995327], [4.276886, 4.010106, 0.201383], [0.100262, 0.163398, 1.995712], [2.596133, 2.662315, 2.000369], [1.242912, 1.517905, 4.199929], [4.004687, 1.240695, 3.996873], [1.519758, 4.282153, 3.998805], [4.281534, 4.004943, 3.795749], [5.424183, -0.16455, 5.999967], [2.928312, 2.860533, 5.99531], [-0.0, -0.0, 0.0], [2.762, 2.762, 0.0], [0.000223, -0.000576, 3.997839], [2.762223, 2.761424, 3.997839], [2.788255, -0.026767, 2.000953], [0.020424, 2.744354, 2.001409], [2.736191, 0.025615, 5.994726], [-0.019978, 2.778494, 5.99427]]}}], "superlattice": {"thicknesses_A": {"K₀.₅Ag₀.₅Ta₀.₂₅Nb₀.₇₅O₃": 22.0, "Na₀.₅Ag₀.₅TaO₃": 25.5}, "atoms_held": [1, 3, 6, 8, 11, 14, 17, 20, 23, 26, 29, 31, 34, 36, 39, 42, 45, 48, 51, 53, 56, 59, 63, 66, 70, 73, 76, 79, 82, 85, 89, 92, 95, 98, 102, 105, 108, 111, 115, 118], "structure_before_relaxing_A": {"symbols": ["O", "O", "O", "O", "O", "O", "O", "O", "O", "O", "O", "O", "O", "O", "O", "O", "O", "O", "O", "O", "O", "O", "O", "O", "O", "O", "O", "O", "O", "O", "O", "O", "O", "Ta", "Ta", "Ta", "Nb", "Nb", "Nb", "Nb", "Nb", "Nb", "Nb", "Nb", "K", "K", "K", "Ag", "Ag", "Ag", "K", "K", "Ag", "Ag", "Ag", "O", "O", "O", "O", "O", "O", "O", "O", "O", "O", "O", "O", "O", "O", "O", "O", "O", "O", "O", "O", "O", "O", "O", "O", "O", "O", "O", "O", "O", "O", "O", "O", "O", "O", "O", "O", "O", "O", "O", "Ta", "Ta", "Ta", "Ta", "Ta", "Ta", "Ta", "Ta", "Ta", "Ta", "Ta", "Ta", "Ta", "Na", "Na", "Na", "Ag", "Ag", "Ag", "Na", "Na", "Na", "Na", "Ag", "Ag", "Ag"], "cell": [[5.524, 0.0, 0.0], [0.0, 5.524, 0.0], [0.001224, -0.003168, 47.459947]], "positions": [[1.248338, 1.510726, 47.258564], [1.247559, 1.512742, 7.794295], [1.248004, 1.51159, 15.789973], [4.007352, 1.244626, 7.996029], [4.007797, 1.243474, 15.991707], [1.518317, 4.275053, 47.459596], [1.517538, 4.277069, 7.995327], [1.517983, 4.275917, 15.991005], [4.277331, 4.008954, 8.197061], [4.277776, 4.007802, 16.192739], [0.100262, 0.163398, 1.995712], [0.100707, 0.162246, 9.99139], [0.101152, 0.161094, 17.987068], [2.596133, 2.662315, 2.000369], [2.596578, 2.661163, 9.996047], [2.597023, 2.660011, 17.991725], [1.242912, 1.517905, 4.199929], [1.243357, 1.516753, 12.195607], [1.243802, 1.515601, 20.191285], [4.004687, 1.240695, 3.996873], [4.005132, 1.239543, 11.992551], [4.005577, 1.238391, 19.988229], [1.519758, 4.282153, 3.998805], [1.520203, 4.281001, 11.994483], [1.520648, 4.279849, 19.990161], [4.281534, 4.004943, 3.795749], [4.281979, 4.003791, 11.791427], [4.282424, 4.002639, 19.787105], [5.424183, 5.35945, 5.999967], [5.424628, 5.358298, 13.995645], [2.928312, 2.860533, 5.99531], [2.928757, 2.859381, 13.990988], [2.929202, 2.858229, 21.986666], [-0.0, 0.0, -0.0], [0.000445, 5.522848, 7.995678], [0.00089, 5.521696, 15.991356], [2.762445, 2.760848, 7.995678], [2.76289, 2.759696, 15.991356], [0.000223, 5.523424, 3.997839], [0.000668, 5.522272, 11.993517], [0.001113, 5.52112, 19.989195], [2.762223, 2.761424, 3.997839], [2.762668, 2.760272, 11.993517], [2.763113, 2.75912, 19.989195], [2.788255, 5.497233, 2.000953], [2.7887, 5.496081, 9.996631], [2.789145, 5.494929, 17.992309], [0.020424, 2.744354, 2.001409], [0.020869, 2.743202, 9.997087], [0.021314, 2.74205, 17.992765], [2.736191, 0.025615, 5.994726], [2.736636, 0.024463, 13.990404], [5.504022, 2.778494, 5.99427], [5.504467, 2.777342, 13.989948], [5.504912, 2.77619, 21.985626], [1.21301, 1.547023, 23.625584], [1.21301, 1.547023, 31.463071], [1.21301, 1.547023, 39.300558], [3.924332, 1.157982, 23.950977], [3.924332, 1.157982, 31.788464], [3.924332, 1.157982, 39.625951], [3.923108, 1.16115, 0.003491], [1.602116, 4.359682, 23.943995], [1.602116, 4.359682, 31.781482], [1.602116, 4.359682, 39.618969], [4.313438, 3.970641, 24.269388], [4.313438, 3.970641, 32.106875], [4.313438, 3.970641, 39.944362], [4.312214, 3.973809, 0.321902], [0.202866, 0.247595, 25.906858], [0.202866, 0.247595, 33.744345], [0.202866, 0.247595, 41.581832], [2.508671, 2.563119, 25.906858], [2.508671, 2.563119, 33.744345], [2.508671, 2.563119, 41.581832], [1.21301, 1.547023, 28.188132], [1.21301, 1.547023, 36.025619], [1.21301, 1.547023, 43.863106], [3.924332, 1.157982, 27.862738], [3.924332, 1.157982, 35.700225], [3.924332, 1.157982, 43.537712], [1.602116, 4.359682, 27.869721], [1.602116, 4.359682, 35.707208], [1.602116, 4.359682, 43.544695], [4.313438, 3.970641, 27.544327], [4.313438, 3.970641, 35.381814], [4.313438, 3.970641, 43.219301], [5.323582, 5.270069, 21.988114], [5.323582, 5.270069, 29.825601], [5.323582, 5.270069, 37.663088], [5.323582, 5.270069, 45.500575], [3.017777, 2.954545, 29.825601], [3.017777, 2.954545, 37.663088], [3.017777, 2.954545, 45.500575], [0.001224, 5.520832, 23.947486], [0.001224, 5.520832, 31.784973], [0.001224, 5.520832, 39.62246], [2.763224, 2.758832, 23.947486], [2.763224, 2.758832, 31.784973], [2.763224, 2.758832, 39.62246], [2.762, 2.762, -0.0], [0.001224, 5.520832, 27.86623], [0.001224, 5.520832, 35.703717], [0.001224, 5.520832, 43.541204], [2.763224, 2.758832, 27.86623], [2.763224, 2.758832, 35.703717], [2.763224, 2.758832, 43.541204], [2.78329, 5.500473, 25.906858], [2.78329, 5.500473, 33.744345], [2.78329, 5.500473, 41.581832], [0.035904, 2.722524, 25.906858], [0.035904, 2.722524, 33.744345], [0.035904, 2.722524, 41.581832], [2.743158, 0.017191, 21.988114], [2.743158, 0.017191, 29.825601], [2.743158, 0.017191, 37.663088], [2.743158, 0.017191, 45.500575], [5.490544, 2.79514, 29.825601], [5.490544, 2.79514, 37.663088], [5.490544, 2.79514, 45.500575]]}, "structure_after_relaxing_A": {"symbols": ["O", "O", "O", "O", "O", "O", "O", "O", "O", "O", "O", "O", "O", "O", "O", "O", "O", "O", "O", "O", "O", "O", "O", "O", "O", "O", "O", "O", "O", "O", "O", "O", "O", "Ta", "Ta", "Ta", "Nb", "Nb", "Nb", "Nb", "Nb", "Nb", "Nb", "Nb", "K", "K", "K", "Ag", "Ag", "Ag", "K", "K", "Ag", "Ag", "Ag", "O", "O", "O", "O", "O", "O", "O", "O", "O", "O", "O", "O", "O", "O", "O", "O", "O", "O", "O", "O", "O", "O", "O", "O", "O", "O", "O", "O", "O", "O", "O", "O", "O", "O", "O", "O", "O", "O", "O", "Ta", "Ta", "Ta", "Ta", "Ta", "Ta", "Ta", "Ta", "Ta", "Ta", "Ta", "Ta", "Ta", "Na", "Na", "Na", "Ag", "Ag", "Ag", "Na", "Na", "Na", "Na", "Ag", "Ag", "Ag"], "cell": [[5.524, 0.0, 0.0], [0.0, 5.524, 0.0], [0.001224, -0.003168, 47.459947]], "positions": [[1.263443, 1.497723, 47.219435], [1.247559, 1.512742, 7.794295], [1.235538, 1.523002, 15.779319], [4.007352, 1.244626, 7.996029], [4.002995, 1.252231, 15.998867], [1.583231, 4.311459, 47.403089], [1.517538, 4.277069, 7.995327], [1.507256, 4.279595, 16.000876], [4.277331, 4.008954, 8.197061], [4.256183, 4.028059, 16.193559], [0.112166, 0.195554, 1.995588], [0.100707, 0.162246, 9.99139], [0.104813, 0.178475, 17.998079], [2.566359, 2.648699, 1.994475], [2.596578, 2.661163, 9.996047], [2.576737, 2.650692, 17.998456], [1.202096, 1.550242, 4.225464], [1.243357, 1.516753, 12.195607], [1.241381, 1.502016, 20.239888], [3.963313, 1.221352, 3.990405], [4.005132, 1.239543, 11.992551], [3.933328, 1.130912, 20.068254], [1.492012, 4.282975, 3.987539], [1.520203, 4.281001, 11.994483], [1.598901, 4.305538, 20.066243], [4.252843, 4.021181, 3.794294], [4.281979, 4.003791, 11.791427], [4.378327, 3.899974, 19.691452], [5.422003, 5.359901, 6.002184], [5.424628, 5.358298, 13.995645], [2.919644, 2.862462, 5.991504], [2.928757, 2.859381, 13.990988], [3.025267, 2.928124, 21.970359], [0.008605, -0.012394, 0.002597], [0.000445, 5.522848, 7.995678], [0.014899, 5.518471, 15.997368], [2.762445, 2.760848, 7.995678], [2.776972, 2.751573, 15.995599], [0.082278, 5.545924, 4.002115], [0.000668, 5.522272, 11.993517], [-0.007802, 5.616004, 20.013078], [2.851619, 2.753019, 3.991781], [2.762668, 2.760272, 11.993517], [2.811636, 2.856522, 19.988882], [2.810803, 5.485143, 1.992061], [2.7887, 5.496081, 9.996631], [2.78998, 5.50847, 17.998525], [0.063256, 2.749757, 2.015062], [0.020869, 2.743202, 9.997087], [0.069806, 2.753568, 17.971171], [2.750128, 0.020649, 5.997129], [2.736636, 0.024463, 13.990404], [5.527206, 2.803996, 6.006209], [5.504467, 2.777342, 13.989948], [5.53852, 2.809934, 21.954], [1.216882, 1.546173, 23.603025], [1.21301, 1.547023, 31.463071], [1.213709, 1.546086, 39.300458], [3.92972, 1.146754, 23.938836], [3.924332, 1.157982, 31.788464], [3.924926, 1.157561, 39.624283], [3.97268, 1.18122, -0.058667], [1.616928, 4.358615, 23.931742], [1.602116, 4.359682, 31.781482], [1.602004, 4.358609, 39.619512], [4.329629, 3.958213, 24.243272], [4.313438, 3.970641, 32.106875], [4.313759, 3.970136, 39.946407], [4.345105, 3.942381, 0.302406], [0.206533, 0.237916, 25.893102], [0.202866, 0.247595, 33.744345], [0.201435, 0.248021, 41.582233], [2.520182, 2.561359, 25.893912], [2.508671, 2.563119, 33.744345], [2.510796, 2.561222, 41.582385], [1.216733, 1.544592, 28.174714], [1.21301, 1.547023, 36.025619], [1.210078, 1.550708, 43.869184], [3.929427, 1.154161, 27.854062], [3.924332, 1.157982, 35.700225], [3.923074, 1.154247, 43.536047], [1.607525, 4.356664, 27.861206], [1.602116, 4.359682, 35.707208], [1.60664, 4.361847, 43.536878], [4.320436, 3.96541, 27.537327], [4.313438, 3.970641, 35.381814], [4.31773, 3.967142, 43.228473], [5.348598, 5.263031, 21.967257], [5.330072, 5.271581, 29.820474], [5.323582, 5.270069, 37.663088], [5.335938, 5.275331, 45.500348], [3.01698, 2.948664, 29.820717], [3.017777, 2.954545, 37.663088], [3.009055, 2.949418, 45.500293], [0.007147, 5.520994, 23.930526], [0.001224, 5.520832, 31.784973], [0.001666, 5.52033, 39.623271], [2.774473, 2.76129, 23.929311], [2.763224, 2.758832, 31.784973], [2.763769, 2.757881, 39.62356], [2.781949, 2.757897, 0.004485], [0.005621, 5.517526, 27.858286], [0.001224, 5.520832, 35.703717], [0.005078, 5.518928, 43.54283], [2.768326, 2.756147, 27.856832], [2.763224, 2.758832, 35.703717], [2.767204, 2.756871, 43.543182], [2.786432, 5.499982, 25.896413], [2.78329, 5.500473, 33.744345], [2.785122, 5.498996, 41.580877], [0.046801, 2.717696, 25.894424], [0.035904, 2.722524, 33.744345], [0.038684, 2.722205, 41.583381], [2.734642, 0.062471, 21.986575], [2.744681, 0.017519, 29.821084], [2.743158, 0.017191, 37.663088], [2.751565, 0.010233, 45.484736], [5.492127, 2.793207, 29.819892], [5.490544, 2.79514, 37.663088], [5.507676, 2.780387, 45.517127]]}}, "run_times": ["r²SCAN relaxation of a strained layer in the DFT code, 4 runs (20 atoms): 37 to 63 s each on 16 vCPUs (AMD EPYC, Intel Xeon).", "r²SCAN bands and permittivity of a strained layer in the DFT code, 2 runs (20 atoms): 63 to 167 s each on 16 vCPUs (AMD EPYC, Intel Xeon).", "r²SCAN, HSE06, dielectric-dependent hybrid and spin–orbit levels of a strained layer in the DFT code, 2 runs (20 atoms): 99 to 138 s each on 16 vCPUs (AMD EPYC).", "r²SCAN relaxation of the superlattice (120 atoms): 355 s on 16 vCPUs (Intel Xeon)."]}